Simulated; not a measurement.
{"formula": "FeSi2", "space_group": "Cmce", "property": "relaxed structure and ground state", "method": {"name": "r²SCANh", "program": "dft", "in_general": "The crystal is relaxed with density functional theory in a plane-wave PAW code, using r²SCANh, a hybrid of r²SCAN with a tenth of exact exchange, with spin. DFT starts from a learned potential's guess (PET-MAD or PET-OMat) where that lies near the starting structure, and from the starting structure too where the guess goes far. A few collinear magnetic orders are tried wherever a moment survives, and the relaxation keeps the starting symmetry unless such an order lowers it. All this is at 0 K, for perfectly ordered crystals, without zero-point energy, spin–orbit coupling, a Hubbard U or long-range dispersion forces. Here r²SCAN relaxes each crystal first and searches its magnetic orders. r²SCANh then relaxes it again on a coarser k-mesh, and its energy is corrected to the usual mesh by the change that r²SCAN shows between the two. That leaves an error of about 2 meV per atom in an insulator, and up to 20 in a metal. Where both functionals give a crystal no moments and a gap of over 0.15 eV, and r²SCAN shows that the coarser mesh displaces its structure, that is corrected in the same way.", "caveats": ["If this gap lies between the filled and the empty d levels of Fe, a hybrid may overstate it, since in pyrite HSE06 sets such levels over 1 eV farther apart than GW does (Zhang and Jiang, 2021, Front. Chem. 9, 747972)."]}, "caution": "Some of these results are doubtful; see the notes after them.", "values": {"volume_Å3_per_atom": 12.07, "density_g_per_cm3": 5.14, "formation_energy_eV_per_atom": -0.152, "band_gap_eV": 1.55, "least_direct_gap_eV": 1.63, "magnetic_order": "none"}, "structure": {"cell": {"a": 9.781, "b": 7.665, "c": 7.725}, "sites": [["Fe", "8d", 0.2165, 0, 0], ["Fe", "8f", 0, 0.1932, 0.1868], ["Si", "16g", 0.1268, 0.0441, 0.7271], ["Si", "16g", 0.1283, 0.2267, 0.4503]], "relaxed_in": "r²SCANh", "starting_structure": "a measured one from the Crystallography Open Database", "before_relaxation": {"space_group": "Cmce", "cell": {"a": 9.863, "b": 7.791, "c": 7.833}, "sites": [["Fe", "8d", 0.2146, 0, 0], ["Fe", "8f", 0, 0.1914, 0.1851], ["Si", "16g", 0.1273, 0.045, 0.7261], ["Si", "16g", 0.1282, 0.2254, 0.4488]]}}, "measured": ["Measured at an unlisted temperature: a = 9.863 Å, b = 7.791 Å and c = 7.833 Å (Dusausoy et al., Acta Crystallographica B 27, 1209, 1971; COD 2106045). The relaxed volume is 3.8% smaller. In the measured cell, the relaxed fractional coordinates put every atom within 0.02 Å of its measured place."], "notes_on_the_results": {"notes": ["Relaxed FeSi₂: space group Cmce, 24 atoms in the primitive cell, 12.07 Å³ per atom, 5.14 g/cm³", "Neighbours: Fe1 has 8 Si at 2.30 to 2.35 Å and 2 Fe at 2.96 Å. Fe2 has 8 Si (4 at 2.30, 2 at 2.39 and 2 at 2.41 Å) and 2 Fe at 2.96 Å. Si1 has 4 Fe at 2.30 to 2.39 Å and 5 Si at 2.44 to 2.56 Å. Si2 has 4 Fe (2 at 2.30, 1 at 2.34 and 1 at 2.41 Å) and 5 Si at 2.46 to 2.56 Å.", "Formation energy: −0.152 eV per atom, from ferromagnetic bcc Fe (space group Im-3m) and Si (space group Fd-3m).", "Magnetism: no moments. No lower state with moments came from a search in r²SCAN, or from a start with high spins in r²SCANh.", "A second start, with a U on the open shells, didn't converge in at least one of the states that were compared. So a lower state may have been missed, which can lie 0.2 eV per atom below this one.", "r²SCAN had relaxed the crystal to 12.22 Å³ per atom.", "Band gap (r²SCANh): 1.55 eV, indirect, from the zone-boundary point k = (1, 0, 0) to a point near k = (0.19, 0, 0.33). The least direct gap is 1.63 eV, at the zone-boundary point k = (1, 0, 0). If this gap lies between the filled and the empty d levels of Fe, a hybrid may overstate it, since in pyrite HSE06 sets such levels over 1 eV farther apart than GW does (Zhang and Jiang, 2021, Front. Chem. 9, 747972). On this structure r²SCAN's gap is 0.97 eV, and its least direct gap is 1.05 eV. Here k is in the reciprocal axes of the conventional cell."]}, "run_times": {"this_calculation": ["r²SCAN single point, 4 runs (24 atoms): from 10 s (32 k-points) to 75 s (128 k-points) on 4 vCPUs, summing to 2.1 min.", "r²SCAN relaxation (24 atoms, 36 k-points, 6 steps): 15 s on 4 vCPUs (Intel Xeon 6975P-C).", "r²SCANh single point, 3 runs (24 atoms): from 27 s (32 k-points) to 65 s (32 k-points, spin-polarised) on 16 vCPUs (AMD EPYC), summing to 2.1 min.", "r²SCANh single point, with its SCF unconverged, 2 runs (24 atoms, 32 k-points, spin-polarised): 2.5 to 3.8 min each on 16 vCPUs (AMD EPYC).", "r²SCANh relaxation (24 atoms, 32 k-points, 6 steps): 97 s on 16 vCPUs (Intel Xeon).", "r²SCAN single point with band energies, 2 runs (24 atoms, 72 k-points): 5 s (bands at 27 k-points) and 11 s (bands at 102 k-points) on 16 vCPUs (AMD EPYC).", "r²SCANh single point with band energies (24 atoms, 64 k-points, bands at 5 k-points): 68 s on 16 vCPUs (AMD EPYC).", "Together these used 3.2 vCPU-hours."]}}